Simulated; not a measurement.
{"series": "Capture at the (+5/+4) level of interstitial W, in several hosts", "what_changes": "the host", "about": "These values are gathered from the members' own records, and the series may have further members that aren't given here. A pair of members is compared in the methods that have both. The methods disagree on it if two put it in opposite orders, each by more than any stated margin, and it's otherwise too close to tell if one is within that margin. Signs are counted likewise. A percentage is null where the mean size is within the margin. Agreement between methods doesn't show that they're right.", "quantities": [{"quantity": "the level above the valence band, in eV", "methods_and_checks": ["DFT, in supercells of 120 to 224 sites, with the screened hybrid HSE06, r²SCAN with 1/ε∞ of exact exchange (DD-r²SCAN), the middle-range hybrid HISS and plain r²SCAN. Each has its own band edges and its own curves, along the line between the two charges' minima. A small v is a vacancy. HSE06's levels passed their lab check, missing 55 measured ones, mostly in Si, Ge and GaN, by 0.13 eV on average (10% of the gap), while HISS's and r²SCAN's failed it. HSE06's differences within a host missed by 0.14 eV, nearly their own mean size, its only three in oxides were about 0.4 eV too shallow, and no gate oxide or silicon nitride was checked."], "members": [{"member": "W_i in wurtzite GaN", "note": "Its own record has further notes. It's outside the gap in r²SCAN.", "HSE06": 0.34, "DD-r²SCAN": 0.57, "HISS": 0.69, "r²SCAN": -0.13}, {"member": "W_i in monoclinic HfO₂", "note": "Its own record has further notes.", "HSE06": 1.86, "DD-r²SCAN": 2.32, "HISS": 2.35, "r²SCAN": 1.23}], "agreement": {"margin": 0.03, "all methods": {"on_each_member's_sign": {"agree": 1, "disagree": 1}, "on_each_pair's_order": {"agree": 1, "disagree": 0}}, "DD-r²SCAN against HSE06": {"on_each_member's_sign": {"agree": 2, "disagree": 0}, "on_each_pair's_order": {"agree": 1, "disagree": 0}, "mean_difference": 0.345, "mean_absolute_difference_as_percent_of_the_mean_size": 31.4, "mean_absolute_difference_in_changes_between_members_as_percent_of_their_mean_size": 15.1}, "HISS against HSE06": {"on_each_member's_sign": {"agree": 2, "disagree": 0}, "on_each_pair's_order": {"agree": 1, "disagree": 0}, "mean_difference": 0.42, "mean_absolute_difference_as_percent_of_the_mean_size": 38.2, "mean_absolute_difference_in_changes_between_members_as_percent_of_their_mean_size": 9.2}, "r²SCAN against HSE06": {"on_each_member's_sign": {"agree": 1, "disagree": 1}, "on_each_pair's_order": {"agree": 1, "disagree": 0}, "mean_difference": -0.55, "mean_absolute_difference_as_percent_of_the_mean_size": 50.0, "mean_absolute_difference_in_changes_between_members_as_percent_of_their_mean_size": 10.5}}}, {"quantity": "the mean of the two charges' relaxation energies, in eV", "methods_and_checks": ["DFT, in supercells of 120 to 224 sites, with the screened hybrid HSE06, r²SCAN with 1/ε∞ of exact exchange (DD-r²SCAN), the middle-range hybrid HISS and plain r²SCAN. Each has its own band edges and its own curves, along the line between the two charges' minima. A small v is a vacancy. These missed their lab check: 20 in HSE06, mostly in GaN, were too large by 0.17 eV on average (53% of their mean), as an offset and not a factor, though changes within a host were good to 28%."], "members": [{"member": "W_i in wurtzite GaN", "note": "Its own record has further notes.", "DD-r²SCAN": 0.69, "HISS": 0.73, "r²SCAN": 0.64}, {"member": "W_i in monoclinic HfO₂", "note": "Its own record has further notes.", "HSE06": 0.84, "DD-r²SCAN": 0.87, "HISS": 0.91, "r²SCAN": 0.78}]}, {"quantity": "the classical barrier to capturing an electron, in eV, where the level is in the gap and the curves give one under 2.5", "methods_and_checks": ["DFT, in supercells of 120 to 224 sites, with the screened hybrid HSE06, r²SCAN with 1/ε∞ of exact exchange (DD-r²SCAN), the middle-range hybrid HISS and plain r²SCAN. Each has its own band edges and its own curves, along the line between the two charges' minima. A small v is a vacancy. These missed their lab check: half of 16 in HSE06 were 0.12 to 2.3 eV where the measured activation energy is under 0.09, so a high one doesn't show that the real capture is slow."], "members": [{"member": "W_i in wurtzite GaN", "note": "Its own record has further notes. HSE06's rests on an extended curve."}, {"member": "W_i in monoclinic HfO₂", "note": "Its own record has further notes. HSE06's is over 2.5."}]}, {"quantity": "the classical barrier to capturing a hole, in eV, where the level is in the gap and the curves give one under 2.5", "methods_and_checks": ["DFT, in supercells of 120 to 224 sites, with the screened hybrid HSE06, r²SCAN with 1/ε∞ of exact exchange (DD-r²SCAN), the middle-range hybrid HISS and plain r²SCAN. Each has its own band edges and its own curves, along the line between the two charges' minima. A small v is a vacancy. These missed their lab check: half of 16 in HSE06 were 0.12 to 2.3 eV where the measured activation energy is under 0.09, so a high one doesn't show that the real capture is slow."], "members": [{"member": "W_i in wurtzite GaN", "note": "Its own record has further notes.", "HSE06": 0.04, "DD-r²SCAN": 0.0, "HISS": 0.0}, {"member": "W_i in monoclinic HfO₂", "note": "Its own record has further notes.", "r²SCAN": 0.07}]}]}